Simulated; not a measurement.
{"formula": "Sr2TeSe", "space_group": "R-3m", "property": "spin–orbit splittings at the band edges", "method": {"name": "r²SCAN with spin–orbit coupling", "program": "dft", "known_error": "In our tests on 11 semiconductors with no atom heavier than tellurium, r²SCAN's split-off energies were typically 5% under the measured ones (in Carrier and Wei, arXiv:cond-mat/0403409), while its gaps are usually too narrow, and its spin splittings have had only one test against measurement (Sakano et al., arXiv:1205.3005)."}, "notes": ["The bands, and so the gap, were made self-consistent with spin–orbit coupling, with no atom moved.", "The crystal has an inversion, which with time reversal keeps every level twofold, so no band's spins are split.", "Coordinates of k are in the reciprocal axes of the conventional cell.", "The remaining notes are on the crystal's structure and ground state.", "The gap in r²SCAN+rVV10 is typically 20 to 30% too narrow, by our tests.", "With spin–orbit coupling a gap in r²SCAN+rVV10 is usually too narrow, so it needn't be nearer the real one than the gap without."], "values": {"r²SCAN_gap_without_the_coupling_eV": 2.16, "r²SCAN_gap_with_the_coupling_eV": 1.92, "valence_top_at": "Γ", "conduction_bottom_at": "zone-boundary point k = (0, 0.5, 1)", "valence_split_off_energy_eV": 0.69, "valence_spin_splitting_meV": 0, "valence_spin_splitting_coefficient_α_eV_Å": 0, "conduction_spin_splitting_meV": 0, "conduction_spin_splitting_coefficient_α_eV_Å": 0}, "structure": {"cell": {"a": 4.557, "c": 22.413}, "sites": [["Sr", "6c", 0, 0, 0.2449], ["Te", "3a", 0, 0, 0], ["Se", "3b", 0, 0, 0.5]], "relaxed_in": "r²SCAN+rVV10", "starting_structure": "a calculated one from the Alexandria database"}, "ground_state": {"method": "r²SCAN+rVV10", "program": "dft", "energy_above_hull_meV_per_atom": 17, "magnetic_order": "none"}, "notes_on_the_results": {"notes": ["Without the coupling, the valence edge at Γ has three levels within 228 meV. With it, the second pair of levels there lies 174 meV lower than the first, and the third 801 meV lower. That fits one threefold level which the crystal field has split, with a split-off energy of 688 meV, though the levels' orbitals weren't examined.", "Without the coupling, the conduction edge isn't a threefold level that lies clear of the other bands, so it gets no split-off energy."]}, "run_times": {"this_property": ["r²SCAN single point, 2 runs (4 atoms): 5 s (64 k-points) and 8 s (256 k-points) on 4 vCPUs (AMD EPYC).", "r²SCAN single point with band energies, 2 runs (4 atoms, 64 k-points): 6 s (bands at 8 k-points) and 8 s (bands at 68 k-points) on 4 vCPUs (AMD EPYC).", "r²SCAN+SOC single point with band energies (4 atoms, 64 k-points, with a search for the band edges over many further k-points): 9 s on 16 vCPUs (AMD EPYC).", "Together these used 4.2 vCPU-minutes."]}}